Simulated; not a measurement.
{"formula": "HgSeCl", "space_group": "P-1", "property": "relaxed structure and formation energy", "method": {"name": "r²SCAN+rVV10", "program": "dft", "known_error": "On layered crystals in our tests, it missed measured formation enthalpies by 0.08 eV per atom and volumes by 1.9% on average. Its competing phases and elements may have used any of our builds. Put on one zero, their energies agreed within 0.13 meV per atom in nine of ten, but about one magnetic run in fifty ended in another state."}, "notes": ["DFT took every step of the relaxation. No distortion of lower symmetry was looked for, except any that an order of spins or orbitals brings, so the crystal may be unstable against one.", "The values with spin–orbit coupling rest on a further run, with no atom moved. All the others leave it out.", "The hull is built from a list of measured and predicted phases of these elements, in the same method. Most of those were relaxed by a learned potential and then loosely by DFT, which in a few left the potential's cell as it was.", "Our list of phases has no other structure of this formula, so none was compared."], "caution": "Some of these results are doubtful; see the notes after them.", "structure": {"cell": {"a": 4.212, "b": 5.825, "c": 6.998, "alpha": 83.5, "beta": 87.72, "gamma": 71.03}, "sites": [["Hg", "2i", 0.0611, 0.2977, 0.2888], ["Se", "2i", 0.4104, 0.7086, 0.9348], ["Cl", "2i", 0.1699, 0.2067, 0.6419]], "relaxed_in": "r²SCAN+rVV10", "before_relaxation": {"source": "a calculated one from the Alexandria database", "space_group": "P-1", "cell": {"a": 4.346, "b": 6.237, "c": 7.297, "alpha": 78.97, "beta": 89.94, "gamma": 70.83}, "sites": [["Hg", "2i", 0.0815, 0.3335, 0.2941], ["Se", "2i", 0.4048, 0.6972, 0.911], ["Cl", "2i", 0.1338, 0.2073, 0.6496]]}}, "values": {"formation_energy_eV_per_atom": -0.493, "energy_above_hull_meV_per_atom": 61, "cohesive_energy_eV_per_atom": 2.08, "band_gap_eV": 0.82, "gap_is_direct": false, "least_direct_gap_eV": 1.04, "density_g_per_cm3": 6.48, "volume_Å3_per_atom": 26.89, "magnetic_order": "none", "formation_energy_with_spin_orbit_eV_per_atom": -0.493, "band_gap_with_spin_orbit_eV": 0.82, "least_direct_gap_with_spin_orbit_eV": 1.04, "dimensions_of_bonding": 2, "is_polar": false, "nearest_neighbours_Å": {"Se–Se": 2.38, "Hg–Cl": 2.5}, "neighbours": {"Hg": "2 Cl at 2.50 and 2.82 Å and 2 Se at 2.59 and 2.66 Å [HgCl₂Se₂, with angles of 86 to 135°; 1 more Cl at 3.36 Å]", "Se": "1 Se at 2.38 Å and 2 Hg at 2.59 and 2.66 Å", "Cl": "2 Hg at 2.50 and 2.82 Å (94° apart)"}, "shortest_distances_of_other_pairs_Å": {"Hg–Hg": 3.9}, "lowest_mixture_of_other_formulas": [{"formula": "Hg3Se2Cl2", "space_group": "I2_13", "share_of_atoms": 0.583, "formation_energy_eV_per_atom": -0.589, "structure_is_from": "the Materials Project"}, {"formula": "HgCl2", "space_group": "Pnma", "share_of_atoms": 0.25, "formation_energy_eV_per_atom": -0.845, "structure_is_from": "the Materials Project"}, {"formula": "Se", "share_of_atoms": 0.167}], "energy_above_that_mixture_meV_per_atom": 61}, "notes_on_the_results": {"notes": ["Through its 2 Se and 2 Cl, Hg shares an edge with 1 Hg, and corners with 2 Hg (Hg–Se–Hg 107°).", "The strongest bonds, judged by their lengths, form layers, and the shortest contact between those is Se–Cl at 3.25 Å.", "The formation energy is relative to solid Hg, trigonal Se and Cl₂ molecules.", "No moments survive from a start with parallel spins.", "The band gap is indirect, from the zone-boundary point k = (0, 0.5, 0.5) to a point near k = (0, 0.26, −0.14). The least direct gap lies at a point near k = (0.01, −0.29, 0.13). Here k is in the reciprocal axes of the conventional cell.", "At its size, the gap in r²SCAN+rVV10 is typically 20 to 40% too narrow, by our tests, and can be under half the real one."]}, "run_times": {"relaxation_and_ground_state": ["The learned potential PET-MAD, first guess at the structure, which DFT may not use (6 atoms): 8 s on 4 vCPUs (AMD EPYC).", "r²SCAN+rVV10 single point, 3 runs (6 atoms): from 14 s (80 k-points) to 26 s (64 k-points, spin-polarised) on 4 vCPUs (Intel Xeon), summing to 63 s.", "r²SCAN+rVV10 relaxation, 5 runs (6 atoms): from 8 s (72 k-points, 5 steps) to 32 s (270 k-points, 10 steps) on 16 vCPUs, summing to 1.8 min.", "r²SCAN+rVV10 relaxation (6 atoms, 40 k-points, 9 steps): 24 s on 4 vCPUs (Intel Xeon).", "r²SCAN+rVV10 single point with band energies, 3 runs (6 atoms, 160 k-points): from 7 s (bands at 60 k-points) to 9 s (bands at 388 k-points) on 16 vCPUs (Intel Xeon), summing to 24 s.", "r²SCAN+rVV10+SOC single point with band energies (6 atoms, 80 k-points, bands at 15 k-points): 8 s on 16 vCPUs (AMD EPYC).", "Together these used 44 vCPU-minutes."]}}